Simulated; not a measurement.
{"formula": "La4Bi3Se", "space_group": "P2/c", "property": "plasma frequency and Fermi velocity", "method": {"name": "r²SCAN+rVV10", "program": "The DFT code and BoltzTraP2 26.3.1", "known_error": "In our tests on 28 metals, its plasma frequencies missed the measured ones by 13% in the median and were mostly too high, most of all in the magnets Fe and FeSn, at 1.7 and 2.6 times the measured."}, "notes": ["BoltzTraP2 interpolated the bands from 125 irreducible k-points. The sums over the Fermi surface are at 300 K, without spin–orbit coupling. The plasma frequency is Drude's, unscreened. All electrons are taken to have one mean free path λ, which isn't calculated. Correlations that make electrons heavier are left out."], "structure": {"cell": {"a": 7.949, "b": 9.196, "c": 7.961, "beta": 109.43}, "sites": [["La", "4g", 0.2532, 0.1298, 0.005], ["La", "4g", 0.2581, 0.3795, 0.4989], ["Bi", "2e", 0, 0.1261, 0.25], ["Bi", "2e", 0, 0.6238, 0.25], ["Bi", "2f", 0.5, 0.8737, 0.25], ["Se", "2f", 0.5, 0.3771, 0.25]], "relaxed_in": "r²SCAN+rVV10", "starting_structure": "a calculated one from the Alexandria database"}, "values": {"plasma_frequency_eV": 2.93, "rms_fermi_velocity_1e5_m_per_s": 6.02, "resistivity_times_mean_free_path_1e-16_ohm_m2": 35.2, "lowest_plasma_frequency_eV": 2.86, "highest_plasma_frequency_eV": 3.03, "resistivity_times_mean_free_path_along_best_axis_1e-16_ohm_m2": 32.3, "resistivity_times_mean_free_path_along_worst_axis_1e-16_ohm_m2": 36.8}, "ground_state": {"method": "r²SCAN+rVV10", "program": "dft", "energy_above_hull_meV_per_atom": 15, "magnetic_order": "none"}, "notes_on_the_results": {"notes": ["The plasma frequency is 3.03 eV at 2° from [101], 2.90 at 2° from [10−1] and 2.86 along b, with a root mean square of 2.93. On their own k-mesh, these sums have 0.31 states per eV and atom at the Fermi level.", "The resistivity times λ is 32.3 × 10⁻¹⁶ Ω m² at 2° from [101], 36.7 at 3° from [10−1] and 36.8 along b, with a harmonic mean of 35.2."]}, "run_times": {"this_property": ["r²SCAN+rVV10 single point with band energies, 3 runs (16 atoms, 90 k-points): from 20 s (bands at 50 k-points) to 84 s (bands at 125 k-points) on 16 vCPUs, summing to 3.0 min.", "BoltzTraP2, band interpolation and Boltzmann transport, 2 runs (16 atoms, 5 bands): 3 s (50 irreducible k-points) and 3 s (125 irreducible k-points) on 4 vCPUs (Intel Xeon).", "Together these used 48 vCPU-minutes."]}}